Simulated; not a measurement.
{"formula": "MgNiMnF6", "space_group": "P-31c", "property": "band gap", "method": {"name": "HSE06, without phonons or spin–orbit coupling", "program": "dft", "known_error": "In our tests on 44 magnetic insulators of 3d metals, HSE06 missed the measured gap, mostly an edge of absorption, by 0.7 eV on average, and was usually too wide."}, "notes": ["The least direct gap is taken within one spin.", "HSE06's band edges were sought on its k-mesh, at points where the ground state's bands lie at or near their edges, and where its own levels pointed to a narrower gap. So a place that symmetry doesn't fix is usually taken from those bands, and is only rough.", "Excitations within a partly filled d shell can absorb light far below this gap.", "Coordinates of k are in the reciprocal axes of the conventional cell.", "The remaining notes are on the crystal's structure and ground state.", "r²SCAN+U can choose the wrong magnetic order, or give one to a crystal that really has none."], "values": {"band_gap_eV": 5.44, "gap_type": "indirect, but nearly direct", "valence_top_at": "Γ", "conduction_bottom_at": "near k = (0.46, −0.21, 0.33)", "least_direct_gap_eV": 5.45, "least_direct_gap_at": "near k = (0.49, −0.25, 0.34)", "sizes_of_the_largest_moments_within_atomic_spheres_μB": {"Mn": 4.32, "Ni": 1.75}}, "structure": {"cell": {"a": 5.13, "c": 9.163}, "sites": [["Mg", "2c", "1/3", "2/3", 0.25], ["Ni", "2d", "2/3", "1/3", 0.25], ["Mn", "2b", 0, 0, 0], ["F", "12i", 0.0037, 0.3458, 0.1333]], "relaxed_in": "r²SCAN+U (U = 2.4 eV on Ni and 1.7 eV on Mn)", "starting_structure": "a calculated one from the Alexandria database"}, "ground_state": {"method": "r²SCAN+U", "program": "dft", "energy_above_hull_meV_per_atom": 15, "band_gap_eV": 4.13, "magnetic_order": "ferrimagnetic"}, "notes_on_the_results": {"notes": ["Both edges belong to the majority spin."]}, "run_times": {"this_property": ["HSE06 single point with band energies (18 atoms, 32 k-points, bands at 3 k-points, spin-polarised): 44 s on 16 vCPUs (AMD EPYC)."]}}